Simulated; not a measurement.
{"material": "CdPSe₃ on MoS₂", "family": "stacked monolayers of unlike semiconductors", "design": {"first": "MoS2", "second": "CdPSe3"}, "what": "The band offsets of one monolayer on another. The barrier for an electron is the second sheet's conduction edge less the first's, and for a hole the first's valence edge less the second's. Where a sheet's two faces are of different elements, the one named last faces the other sheet. A polar sheet's free structure may be given either way up. No sheet's stability was tested. Structures are Cartesian, in Å.", "method": "Each free sheet is relaxed in r²SCAN+rVV10 within its structure type, after a rough relaxation in PBEsol. Its band edges against the vacuum are HSE06's, with r²SCAN's shift by spin–orbit coupling. A slightly strained common cell, relaxed in r²SCAN+rVV10, adds the dipole that joining makes. It stands for a twisted or incommensurate stack, on which the spacing and binding depend. The sheets' mixing of states and screening of each other are left out, as are excitons, and an alloy is one ordered cell. All is in VASP, without spin polarisation.", "check_against_measurements": {"summary": "No barrier for electrons was scored against a measurement in this family. Five between dichalcogenides of Mo, W or Pt were missed by 0.07 eV on average (Baranowski 2017, Li 2021, Catanzaro 2023, Zhao 2024, Zhang 2025). The one that was found for another sheet, from MoS₂ into BN, is converted from two measurements for holes that disagree (Xing 2020, Huberich 2026), and the calculation is 1.3 eV under their mean. The barrier for holes failed its check, mostly through doubtful measurements that it missed by up to 2.8 eV, as from WSe₂ into SnS₂ (Zribi 2019). It was 0.4 to 0.5 eV too small into BN from three dichalcogenides (Ulstrup 2019, Sushko 2020, Magorrian 2022), and 0.4 too large from MoSe₂ into PbI₂ (Xiao 2020). From WS₂ into GaS it is 0.97 eV, against 0.58 for stoichiometric GaS and 0.92 for a sulphur-poor film (Lu 2021). The least change below is a guess from those misses. No binding energy was checked.", "properties": {"barrier for electrons": {"bar": "unchecked", "least_change_taken_as_resolved": "0.6 eV"}}, "failed": {"barrier for holes": "an error in a change of 1.12 eV, against a bar of 0.35 and 1.07 for predicting no change, mostly through three doubtful measurements among nine"}}, "caution": "Some of these results are doubtful; see the notes after them.", "first": {"name": "MoS2", "formula": "MoS2", "structure_type": "trigonal prisms, like MoS₂", "edges_against_the_facing_vacuum_eV": {"r2SCAN": {"valence": -6.111, "conduction": -4.344}, "HSE06": {"valence": -6.361, "conduction": -4.207}, "HSE06_with_spin_orbit_shift": {"valence": -6.286, "conduction": -4.212}}, "edges_in_this_cell's_zone": ["K", "K"], "gap_eV": 2.074, "least_direct_gap_eV": 2.074, "vacuum_rise_from_far_to_facing_side_eV": 0.0, "before_relaxing": {"symbols": ["S", "Mo", "S"], "cell": [[3.1571, 0.0, 0.0], [-1.57855, 2.734129, 0.0], [0.0, 0.0, 17.153204]], "positions": [[-0.0, 1.822753, 7.0], [0.0, 0.0, 8.576602], [-0.0, 1.822753, 10.153204]]}, "relaxed": {"symbols": ["S", "Mo", "S"], "cell": [[3.174149, 0.0, 0.0], [-1.587075, 2.748894, 0.0], [0.0, 0.0, 17.111484]], "positions": [[-0.0, 1.832596, 7.0], [-0.0, 0.0, 8.555742], [-0.0, 1.832596, 10.111484]]}}, "second": {"name": "CdPSe3", "formula": "CdPSe3", "structure_type": "a honeycomb of cations around pairs of P, like FePS₃", "edges_against_the_facing_vacuum_eV": {"r2SCAN": {"valence": -5.884, "conduction": -4.01}, "HSE06": {"valence": -6.225, "conduction": -3.851}, "HSE06_with_spin_orbit_shift": {"valence": -6.217, "conduction": -3.848}}, "edges_in_this_cell's_zone": ["K", "Γ"], "gap_eV": 2.368, "least_direct_gap_eV": 2.608, "vacuum_rise_from_far_to_facing_side_eV": 0.0, "before_relaxing": {"symbols": ["Cd", "Cd", "Se", "Se", "Se", "Se", "Se", "Se", "P", "P"], "cell": [[6.65399, 0.0, 0.0], [-3.326995, 5.762524, 0.0], [0.0, 0.0, 17.541777]], "positions": [[0.0, 0.0, 8.876897], [3.326995, 1.920841, 8.66488], [-1.003358, 1.968342, 7.0], [1.120682, 2.036079, 10.541777], [-1.120682, 5.647286, 7.0], [-2.124039, 3.773946, 10.541777], [1.003358, 5.715023, 10.541777], [2.124039, 3.90942, 7.0], [0.0, 3.841683, 7.637101], [0.0, 3.841683, 9.904676]]}, "relaxed": {"symbols": ["Cd", "Cd", "Se", "Se", "Se", "Se", "Se", "Se", "P", "P"], "cell": [[6.523914, 1e-06, 0.0], [-3.261958, 5.649875, 0.0], [0.0, 0.0, 17.546954]], "positions": [[0.0, 0.0, 8.832811], [3.261957, 1.883292, 8.714143], [-1.013118, 1.935481, 7.0], [1.079222, 1.973647, 10.546954], [-1.079223, 5.559521, 7.0], [-2.09234, 3.728418, 10.546954], [1.013117, 5.597686, 10.546954], [2.09234, 3.804749, 7.0], [-0.0, 3.766584, 7.644017], [-0.0, 3.766584, 9.902937]]}}, "alignment": "type I, with both carriers lowest in MoS₂", "barriers_from_first_into_second_eV": {"electron": 0.282, "hole": 0.013}, "stack": {"principal_strains": [[-0.0063, -0.0063], [0.0064, 0.0064]], "spacing_A": 3.473, "rigid_binding_meV_per_A2": 15.12, "rise_of_second_sheet_by_the_dipole_eV": -0.082, "before_relaxing": {"symbols": ["S", "Mo", "S", "S", "Mo", "S", "S", "Mo", "S", "S", "Mo", "S", "S", "Mo", "S", "S", "Mo", "S", "S", "Mo", "S", "S", "Mo", "S", "S", "Mo", "S", "S", "Mo", "S", "S", "Mo", "S", "S", "Mo", "S", "S", "Mo", "S", "Cd", "Cd", "Se", "Se", "Se", "Se", "Se", "Se", "P", "P", "Cd", "Cd", "Se", "Se", "Se", "Se", "Se", "Se", "P", "P", "Cd", "Cd", "Se", "Se", "Se", "Se", "Se", "Se", "P", "P"], "cell": [[11.372385, 0.0, 0.0], [-5.686193, 9.848774, 0.0], [0.0, 0.0, 23.997438]], "positions": [[-1.312199, 7.828512, 7.0], [-2.624397, 9.091176, 8.555742], [-1.312199, 7.828512, 10.111484], [1.749597, 7.070914, 7.0], [0.437399, 8.333578, 8.555742], [1.749597, 7.070914, 10.111484], [4.811393, 6.313316, 7.0], [3.499195, 7.57598, 8.555742], [4.811393, 6.313316, 10.111484], [7.873189, 5.555718, 7.0], [6.560991, 6.818382, 8.555742], [7.873189, 5.555718, 10.111484], [-0.4374, 4.79812, 7.0], [-1.749598, 6.060784, 8.555742], [-0.4374, 4.79812, 10.111484], [2.624396, 4.040522, 7.0], [1.312198, 5.303186, 8.555742], [2.624396, 4.040522, 10.111484], [5.686192, 3.282924, 7.0], [4.373994, 4.545588, 8.555742], [5.686192, 3.282924, 10.111484], [8.747988, 2.525326, 7.0], [7.43579, 3.78799, 8.555742], [8.747988, 2.525326, 10.111484], [0.437399, 1.767728, 7.0], [-0.874799, 3.030392, 8.555742], [0.437399, 1.767728, 10.111484], [3.499195, 1.01013, 7.0], [2.186997, 2.272794, 8.555742], [3.499195, 1.01013, 10.111484], [6.560991, 0.252532, 7.0], [5.248793, 1.515196, 8.555742], [6.560991, 0.252532, 10.111484], [3.936594, 9.343708, 7.0], [8.310589, 0.757598, 8.555742], [3.936594, 9.343708, 10.111484], [-4.373995, 8.58611, 7.0], [0.0, 0.0, 8.555742], [-4.373995, 8.58611, 10.111484], [0.309999, 6.735849, 15.164627], [-1.585398, 3.452925, 15.283295], [2.166986, 5.558714, 16.997438], [0.362525, 4.472554, 13.450484], [4.04827, 2.433294, 16.997438], [4.009859, 4.539083, 13.450484], [2.243808, 1.347135, 13.450484], [0.400935, 2.366765, 16.997438], [2.205397, 3.452924, 16.353421], [2.205397, 3.452924, 14.094501], [5.996192, 3.452925, 15.164627], [4.100795, 0.17, 15.283295], [7.853179, 2.275789, 16.997438], [6.048717, 1.18963, 13.450484], [4.04827, 8.999143, 16.997438], [9.696051, 1.256159, 13.450484], [2.243807, 7.912984, 13.450484], [0.400934, 8.932614, 16.997438], [7.89159, 0.169999, 16.353421], [7.89159, 0.169999, 14.094501], [0.31, 0.17, 15.164627], [4.100794, 6.735849, 15.283295], [-3.519207, 8.841638, 16.997438], [6.048717, 7.755479, 13.450484], [-1.637923, 5.716218, 16.997438], [-1.676334, 7.822008, 13.450484], [7.93, 4.63006, 13.450484], [6.087127, 5.64969, 16.997438], [-3.480796, 6.735848, 16.353421], [-3.480796, 6.735848, 14.094501]]}, "relaxed": {"symbols": ["S", "Mo", "S", "S", "Mo", "S", "S", "Mo", "S", "S", "Mo", "S", "S", "Mo", "S", "S", "Mo", "S", "S", "Mo", "S", "S", "Mo", "S", "S", "Mo", "S", "S", "Mo", "S", "S", "Mo", "S", "S", "Mo", "S", "S", "Mo", "S", "Cd", "Cd", "Se", "Se", "Se", "Se", "Se", "Se", "P", "P", "Cd", "Cd", "Se", "Se", "Se", "Se", "Se", "Se", "P", "P", "Cd", "Cd", "Se", "Se", "Se", "Se", "Se", "Se", "P", "P"], "cell": [[11.372385, 0.0, 0.0], [-5.686193, 9.848774, 0.0], [0.0, 0.0, 24.140599]], "positions": [[-1.311132, 7.828137, 7.0], [-2.623173, 9.092127, 8.562412], [-1.309071, 7.829572, 10.117498], [1.749113, 7.069774, 7.001763], [0.438937, 8.332935, 8.561427], [1.747557, 7.066449, 10.124621], [4.811289, 6.312421, 7.00348], [3.499113, 7.574874, 8.56593], [4.811176, 6.312606, 10.132312], [7.872058, 5.555399, 7.001817], [6.560337, 6.819609, 8.564942], [7.872744, 5.560584, 10.124531], [-0.437476, 4.798639, 7.001593], [-1.750475, 6.061677, 8.561169], [-0.441851, 4.800365, 10.123386], [2.625083, 4.039894, 7.003409], [1.311184, 5.301621, 8.564123], [2.622189, 4.039167, 10.130726], [5.686015, 3.283107, 7.003546], [4.373597, 4.545104, 8.567649], [5.686573, 3.283309, 10.133825], [8.747048, 2.525391, 7.003216], [7.435126, 3.788834, 8.56607], [8.745773, 2.527123, 10.130884], [0.437168, 1.766662, 7.003849], [-0.876193, 3.030473, 8.565642], [0.435995, 1.767805, 10.131216], [3.4999, 1.011282, 7.002672], [2.18688, 2.272246, 8.566914], [3.502707, 1.009166, 10.128806], [6.56138, 0.253454, 7.002144], [5.250117, 1.515183, 8.565953], [6.562904, 0.249123, 10.125883], [3.937602, 9.343999, 7.003758], [8.311169, 0.757473, 8.566441], [3.937285, 9.341803, 10.130381], [-4.375182, 8.587149, 7.002689], [-1e-05, 0.000311, 8.56685], [-4.370948, 8.588236, 10.126508], [0.309329, 6.735007, 15.31346], [-1.586912, 3.452678, 15.429687], [2.167841, 5.550909, 17.139079], [0.372773, 4.467566, 13.598282], [4.041887, 2.437661, 17.140156], [4.006204, 4.534925, 13.599051], [2.240844, 1.355567, 13.600726], [0.407787, 2.372426, 17.139029], [2.206422, 3.453029, 16.50342], [2.207762, 3.453143, 14.241466], [5.994846, 3.452211, 15.312344], [4.100136, 0.170738, 15.430068], [7.854268, 2.267767, 17.140378], [6.053321, 1.18979, 13.602756], [4.041597, 9.003583, 17.138734], [9.692392, 1.25079, 13.599242], [2.24295, 7.923885, 13.59817], [0.408103, 8.937541, 17.139034], [7.891613, 0.17114, 16.503656], [7.89295, 0.171648, 14.240278], [0.308785, 0.169886, 15.312374], [4.10108, 6.735135, 15.429423], [-3.51843, 8.833459, 17.138662], [6.053315, 7.749168, 13.600704], [-1.644133, 5.721153, 17.139428], [-1.684804, 7.816778, 13.605683], [7.929393, 4.632843, 13.604825], [6.09371, 5.654511, 17.140599], [-3.481545, 6.735233, 16.504053], [-3.481674, 6.734557, 14.241598]]}}, "notes_on_the_results": {"warnings": ["One barrier is too near zero for this method to settle the type of alignment."]}, "run_times": ["r²SCAN+rVV10 relaxation of a free sheet in VASP, on 10×10 k-points (3 atoms): 214 s on 16 vCPUs (AMD EPYC).", "r²SCAN and HSE06 bands of a free sheet in VASP, on 18×18 k-points (3 atoms): 207 s on 16 vCPUs (AMD EPYC).", "r²SCAN bands of a free sheet with spin–orbit coupling in VASP, on 36×36 k-points (3 atoms): 238 s on 16 vCPUs (AMD EPYC).", "r²SCAN+rVV10 relaxation of a free sheet in VASP, on 5×5 k-points (10 atoms): 875 s on 16 vCPUs (AMD EPYC).", "r²SCAN and HSE06 bands of a free sheet in VASP, on 6×6 k-points (10 atoms): 151 s on 60 vCPUs (AMD EPYC).", "r²SCAN bands of a free sheet with spin–orbit coupling in VASP, on 6×6 k-points (10 atoms): 87 s on 60 vCPUs (AMD EPYC).", "r²SCAN+rVV10 search for the stack's spacing in VASP, on 2×2 k-points (69 atoms): 1,247 s on 60 vCPUs (AMD EPYC).", "r²SCAN+rVV10 relaxation of the stack in VASP, on 2×2 k-points (69 atoms): 2,060 s on 60 vCPUs (AMD EPYC).", "r²SCAN+rVV10 energy and dipole of the stack in VASP, on 2×2 k-points (69 atoms): 822 s on 60 vCPUs (AMD EPYC).", "r²SCAN+rVV10 energy and dipole of the stack's lower sheet in VASP, on 2×2 k-points (39 atoms): 905 s on 60 vCPUs (AMD EPYC).", "r²SCAN+rVV10 energy and dipole of the stack's upper sheet in VASP, on 2×2 k-points (30 atoms): 349 s on 60 vCPUs (AMD EPYC)."]}